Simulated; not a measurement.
{"formula": "NiPt3", "space_group": "I4/mmm", "property": "surface energy and work function", "of": {"face": "(1 1 2)", "termination": "NiPt3, with NiPt3 at 2.23 Å beneath it as cut"}, "method": {"name": "r²SCAN on a slab", "program": "dft", "known_error": "In our r²SCAN tests on four faces of Fe and Ni, work functions were 0.25 to 1.0 eV too low, and Fe's mean surface energy matched measurement; other magnets' are untested."}, "notes": ["The slab was started in the crystal's magnetic order, and no other was tried at the face.", "The surface stress is rough: in our test on one face of a metal, it went from 0.8 to 1.9 N/m with the mesh and the thickness.", "The moments are sizes, for each element's outermost atoms, however deep those lie. Each is within a sphere whose radius is about 0.4 of its atom's shortest bond, so a change in that bond at the face changes the value by that alone.", "The cut breaks 23.3 Ni–Pt (2.72 to 2.73 Å) and 23.3 Pt–Pt (2.72 to 2.73 Å) bonds per nm², for the two new faces together.", "The slab is bare and stoichiometric. A learned potential (PET-OMat) chose its cut and starting positions, from which r²SCAN relaxed it. A reconstruction may have been missed, and no other thickness was tried.", "The values leave out spin–orbit coupling.", "The remaining notes are on the crystal's structure and ground state.", "r²SCAN can give a metal moments that are too large, or that the real one lacks, and can choose the wrong order."], "values": {"surface_energy_J_per_m2": 1.64, "work_function_eV": 5.4, "tensile_surface_stress_averaged_over_directions_N_per_m": 3.5, "outer_atoms_move_out_from_slab_middle_A": {"Ni": -0.05, "Pt": 0.0}, "moment_within_spheres_of_topmost_atoms_μB": {"Ni": 1.16, "Pt": 0.27}, "their_moment_within_spheres_in_the_crystal_μB": {"Ni": 1.0, "Pt": 0.4}}, "structure": {"cell": {"a": 3.852, "c": 7.719}, "sites": [["Ni", "2a", 0, 0, 0], ["Pt", "2b", 0, 0, 0.5], ["Pt", "4d", 0, 0.5, 0.25]], "relaxed_in": "r²SCAN", "starting_structure": "a calculated one from the Alexandria database", "slab": {"atoms": 20, "thickness_A": 11.1, "surface_cell": {"a": 4.72, "b": 5.45, "gamma": 90.0}}}, "ground_state": {"method": "r²SCAN", "program": "dft", "energy_above_hull_meV_per_atom": 40, "magnetic_order": "ferromagnetic"}, "notes_on_the_results": {"notes": ["The remaining notes are on the crystal's structure and ground state.", "Another structure of this formula, one built by analogy with a form of CoPt₃, in space group R-3m, lies 36 meV per atom below the crystal."]}, "run_times": {"this_property": ["The learned potential PET-OMat, first guess at the structure, which DFT may not use (4 atoms): 10 s on 4 vCPUs (AMD EPYC).", "The learned potential PET-OMat, screening and relaxations of candidate slabs, 3 runs (at most 96 atoms): from 26 s (1 face) to 1.8 min (13 faces) on 16 vCPUs (AMD EPYC), summing to 3.0 min.", "r²SCAN relaxation in a fixed cell, 4 runs (spin-polarised, cell with vacuum): from 21 s (12 atoms, 100 k-points, 4 steps) to 1.9 min (24 atoms, 40 k-points, 5 steps) on 16 vCPUs (AMD EPYC), summing to 3.9 min.", "r²SCAN single point, 5 runs (spin-polarised): from 27 s (12 atoms, 225 k-points, cell with vacuum) to 2.5 min (24 atoms, 96 k-points, cell with vacuum) on 16 vCPUs (AMD EPYC), summing to 7.3 min.", "r²SCAN single point, 3 runs (4 atoms, spin-polarised): from 81 s (4,275 k-points) to 2.8 min (3,825 k-points) on 4 vCPUs (AMD EPYC), summing to 5.9 min.", "Together these used 4.2 vCPU-hours.", "These runs were for 4 cuts of its faces together."]}}